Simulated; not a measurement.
{"formula": "SbF5", "space_group": "C2/c", "property": "Bader charges", "method": {"name": "r²SCAN+rVV10, with Bader's analysis of the density", "program": "our DFT code", "known_error": "In our tests on over 100 crystals, our DFT code's and VASP's mean charges of an element differed by 0.01 e in the median, and by about 0.3 e at most, in perchlorates, where our DFT code's match a calculation with all the electrons."}, "notes": ["Sites are numbered by element in the order of the structure's list, and are given only where an element's atoms differ by 0.05 e or more.", "A Bader charge is not an oxidation state: in a salt it's usually smaller, and in an alloy it also counts how the atoms share the space.", "Our own script averages the atoms' charges, and gives any maximum of the density on a bond between two like atoms of a non-metal or metalloid to those atoms.", "The values leave out spin–orbit coupling.", "The remaining notes are on the crystal's structure and ground state.", "The gap of a halide in r²SCAN+rVV10 is typically 25 to 35% too narrow, by our tests."], "caution": "The crystal's structure or ground state is in some doubt; see the notes after the results.", "structure": {"cell": {"a": 9.496, "b": 4.89, "c": 7.557, "beta": 113.87}, "sites": [["Sb", "4a", 0, 0, 0], ["F", "4e", 0, 0.1543, 0.25], ["F", "8f", 0.0925, 0.314, 0.959], ["F", "8f", 0.1924, 0.1523, 0.6382]], "relaxed_in": "r²SCAN+rVV10", "starting_structure": "a calculated one from the Materials Project"}, "values": {"mean_charges_e": {"Sb": 3.38, "F": -0.68}, "charges_of_unlike_sites_e": {"F1": -0.72, "F2": -0.66, "F3": -0.66}, "mean_basin_volumes_Å3": {"Sb": 8.4, "F": 14.4}}, "ground_state": {"method": "r²SCAN+rVV10", "program": "our DFT code", "energy_above_hull_meV_per_atom": 0, "magnetic_order": "none"}, "notes_on_the_results": {"notes": ["The remaining notes are on the crystal's structure and ground state.", "The crystal's relaxation moved far from the starting structure."]}, "run_times": {"this_property": ["Our DFT code, r²SCAN+rVV10 single point with Bader charges (12 atoms, 240 k-points): 10 s on 16 vCPUs (AMD EPYC)."]}}